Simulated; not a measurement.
{"formula": "BaCu2SnS4", "space_group": "P3_121", "property": "Mössbauer parameters", "of": {"nucleus": "119Sn"}, "method": {"name": "r²SCAN", "program": "dft", "known_error": "In our tests its isomer shifts missed 27 measured ones by 0.12 mm/s on average, and its splittings were typically a quarter off, and too large for tin(II)."}, "notes": ["The parameters are for atoms at rest. Velocities are for the γ ray of 23.87 keV. The splitting has the sign of eQVzz, for the excited level's tabulated quadrupole moment Q of −132 mb (Stone, IAEA, INDC(NDS)-0833, 2021).", "The isomer shift is against CaSnO₃ or SnO₂, from the density at the nucleus by a straight line that is fitted to the measured shifts of 27 sites. How well it ranks similar crystals hasn't been tested.", "Spin–orbit coupling is left out, which can move the gradients at and beside Sn. In our tests it moved some heavy elements' by next to nothing, and Bi's in Bi₂Se₃ by over half.", "The remaining notes are on the crystal's structure and ground state.", "r²SCAN puts Cu's and Ag's filled d levels too high, so such a compound's gap is typically 0.6 to 1.1 eV too narrow, and can close."], "structure": {"cell": {"a": 6.389, "c": 15.718}, "sites": [["Ba", "3a", 0.4261, 0, "1/3"], ["Cu", "6c", 0.0635, 0.4321, 0.4214], ["Sn", "3b", 0.2945, 0, "5/6"], ["S", "6c", 0.0601, 0.5582, 0.0469], ["S", "6c", 0.1124, 0.7653, 0.502]], "relaxed_in": "r²SCAN", "starting_structure": "a calculated one from the Materials Project"}, "values": {"sites": {"Sn": {"isomer_shift_mm_per_s": 1.57, "quadrupole_splitting_mm_per_s": -0.47, "Vzz_1e21_V_per_m2": 5.67, "asymmetry": 0.19, "Vzz_axis": "at 67° to its shortest bond (to S)"}}}, "ground_state": {"method": "r²SCAN", "program": "dft", "energy_above_hull_meV_per_atom": 0, "magnetic_order": "none"}, "notes_on_the_results": {"notes": ["By Löwdin's projections, Sn's valence shell holds 1.22 s and 1.96 p electrons, of which the p orbital along the axis of Vzz holds 0.64 electrons, and the two across it 0.66 each on average. These counts move charge from anions to cations, so they compare only between sites with like neighbours, and to about 0.03 electron. In our tests an imbalance of under 0.2 electron followed the gradient poorly. In a few test crystals an s electron was worth about +3.6 mm/s of shift, and a p electron −0.4."]}, "run_times": {"this_property": ["r²SCAN single point with electric field gradients (24 atoms, 72 k-points): 38 s on 4 vCPUs (AMD EPYC).", "r²SCAN single point (24 atoms, 72 k-points): 60 s on 4 vCPUs (AMD EPYC).", "Together these used 6.5 vCPU-minutes."]}}